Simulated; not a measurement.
{"formula": "CuPdBr6", "space_group": "C2/m", "property": "band gap", "method": {"name": "HSE06, without phonons or spin–orbit coupling", "program": "dft", "known_error": "In our tests on 44 magnetic insulators of 3d metals, HSE06 missed the measured gap, mostly an edge of absorption, by 0.7 eV on average, and was usually too wide."}, "notes": ["Whether the gap is direct is judged in the zone of the magnetic cell, which is twice as large as the crystal's primitive cell and folds its bands.", "The remaining notes are on the crystal's structure and ground state.", "r²SCAN binds monovalent Cu in halides too weakly against divalent Cu and the metal, by 0.3 to 0.5 eV for each Cu atom in our tests against measurement. So it makes the real CuCl, CuBr and CuI unstable, and halides with less Cu too stable.", "r²SCAN+rVV10 can choose the wrong magnetic order, or give one to a crystal that really has none."], "caution": "The crystal's structure or ground state is in some doubt; see the notes after the results.", "values": {"band_gap_eV": 1.38, "gap_type": "indirect", "least_direct_gap_eV": 1.5, "sizes_of_the_largest_moments_within_atomic_spheres_μB": {"Cu": 0.56}}, "structure": {"cell": {"a": 6.557, "b": 10.718, "c": 6.325, "beta": 102.2}, "sites": [["Cu", "2a", 0, 0, 0], ["Pd", "2c", 0, 0, 0.5], ["Br", "4i", 0.3404, 0, 0.7703], ["Br", "8j", 0.1308, 0.1575, 0.2735]], "relaxed_in": "r²SCAN+rVV10", "starting_structure": "a calculated one from the Alexandria database"}, "ground_state": {"method": "r²SCAN+rVV10", "program": "dft", "energy_above_hull_meV_per_atom": 33, "band_gap_eV": 0.62, "magnetic_order": "antiferromagnetic"}, "notes_on_the_results": {"notes": ["The remaining notes are on the crystal's structure and ground state.", "The crystal's relaxation moved far from the starting structure."]}, "run_times": {"this_property": ["HSE06 single point with band energies (16 atoms, 24 k-points, bands at 7 k-points, spin-polarised): 93 s on 16 vCPUs (Intel Xeon)."]}}